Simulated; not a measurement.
{"formula": "Sr2FePdO6", "space_group": "R-3", "property": "magnetocrystalline anisotropy and orbital moments", "method": {"name": "r²SCAN with spin–orbit coupling, by second variation with a local stand-in for r²SCAN's exchange–correlation kernel in the spins' response", "program": "dft", "known_error": "On 20 ferromagnetic metals in our tests, given their measured structures and orders, it had the measured easy direction for 15 and the anisotropy constant within a factor of two for 10, but another order can reverse its sign."}, "notes": ["The finest k-mesh has 1,568 points, with 137 empty bands and a smearing of 0.1 eV.", "The remaining notes are on the crystal's structure and ground state.", "r²SCAN+U can choose the wrong magnetic order, or give one to a crystal that really has none."], "caution": "The crystal's structure or ground state is in some doubt; see the notes after the results.", "structure": {"cell": {"a": 5.573, "c": 13.441}, "sites": [["Sr", "6c", 0, 0, 0.2501], ["Fe", "3a", 0, 0, 0], ["Pd", "3b", 0, 0, 0.5], ["O", "18f", 0.0013, 0.4569, 0.7493]], "relaxed_in": "r²SCAN+U (U = 2.5 eV on Fe)", "starting_structure": "a calculated one from the Alexandria database"}, "values": {"anisotropy_constant_MJ_per_m3": null}, "ground_state": {"method": "r²SCAN+U", "program": "dft", "energy_above_hull_meV_per_atom": 37, "magnetic_order": "ferrimagnetic"}, "notes_on_the_results": {"notes": ["None of the figures below is given as a value, since it is an oxide or a halide that comes out as a metal, which is often false and then spoils the anisotropy.", "Spin–orbit coupling is added to the collinear state by second variation. In r²SCAN the spin moments within atomic spheres are Fe 3.47 and −3.30; Pd 0.13; O 0.10 and 0.00 μB. This calculation leaves out the U, so its moments and gap differ from the ground state's. The net spin moment gives μ₀M = 0.05 T. The magnetic atoms are taken to be those of Fe and Pd.", "The easy axis comes out as c. Spins at right angles to it, along a, cost 0.97 meV per magnetic atom more, so K = 2.58 MJ/m³, to within about 0.06 from the k-points and their smearing.", "Orbital moments within atomic spheres, in second variation, with the spins along c and then along a, and positive where parallel to the atom's spin: Fe 0.011 and 0.011; Pd 0.028 and 0.024; O 0.003 and 0.003 μB.", "In the calculated order, spins are opposed in half of the Fe–Pd pairs at 3.92 Å and in all of the Fe–Fe pairs at 5.52 Å. The real crystal's pattern can be another.", "The remaining notes are on the crystal's structure and ground state.", "In its magnetic order, a distortion shifts atoms by up to 0.02 Å, which is averaged out in the structure that is given.", "The crystal comes out as a metal with its U, which suits insulators: a U favours moments, and an order of charges or orbitals that would open a gap can be missed."]}, "run_times": {"this_property": ["r²SCAN single point with force-theorem magnetic anisotropy, 2 runs (20 atoms, 196 k-points, spin-polarised): 53 s and 3.1 min (1,568-point k-mesh for the non-self-consistent bands) on 16 vCPUs (AMD EPYC).", "pymatgen, Ewald sums of magnetic dipoles: 2 s on 4 vCPUs (AMD EPYC).", "Together these used 63 vCPU-minutes."]}}